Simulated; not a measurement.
{"formula": "NbPtCu", "space_group": "P-6m2", "property": "Bader charges", "method": {"name": "r²SCAN, with Bader's analysis of the density", "program": "our DFT code", "known_error": "In our tests on over 100 crystals, our DFT code's and VASP's mean charges of an element differed by 0.01 e in the median, and by about 0.3 e at most, in perchlorates, where our DFT code's match a calculation with all the electrons."}, "notes": ["A Bader charge is not an oxidation state: in a salt it's usually smaller, and in an alloy it also counts how the atoms share the space.", "Our own script averages the atoms' charges, and gives any maximum of the density on a bond between two like atoms of a non-metal or metalloid to those atoms.", "Electrons between the atoms, as in an electride, count as an atom's unless the density has a maximum there.", "The values leave out spin–orbit coupling."], "structure": {"cell": {"a": 4.346, "c": 2.72}, "sites": [["Nb", "1a", 0, 0, 0], ["Pt", "1d", "1/3", "2/3", 0.5], ["Cu", "1f", "2/3", "1/3", 0.5]], "relaxed_in": "r²SCAN", "starting_structure": "a calculated one from the Alexandria database"}, "values": {"mean_charges_e": {"Nb": 1.26, "Pt": -1.13, "Cu": -0.13}, "mean_basin_volumes_Å3": {"Nb": 13.2, "Pt": 18.9, "Cu": 12.3}}, "ground_state": {"method": "r²SCAN", "program": "our DFT code", "energy_above_hull_meV_per_atom": 47, "magnetic_order": "none"}, "run_times": {"this_property": ["Our DFT code, r²SCAN single point with Bader charges (3 atoms, 5,400 k-points): 19 s on 4 vCPUs (AMD EPYC)."]}}